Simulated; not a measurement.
{"formula": "YCu5S4", "space_group": "Immm", "property": "orbital make-up of the electronic states", "method": {"name": "r²SCAN, with Löwdin's projections of the states", "program": "our DFT code", "known_error": "In our tests on 61 crystals, our DFT code and VASP agreed within 0.05 eV on a centre and 1 point on a share nine times in ten, but another choice of orbitals often changes a share by 10 to 60% of itself, and typically moves a centre by 0.1 eV, or by 0.3 for an early metal's d and 0.7 for a metal's p."}, "notes": ["Our DFT code projects the states on free atoms' orbitals, made orthogonal by Löwdin's method, and our own script averages over energy, so counts and shares are approximate.", "A shell's centre is the mean energy of the middle 80% of its filled states, over all its element's atoms, and its marks are the means around their 10% and 90% points. Its count includes its share of the bonds, so a formally empty shell has one too.", "Energies are from the valence-band top, and states are counted down to −12 eV, or −17 for Y 4d and S 3p. A shell may have gaps between its marks, so its centre is a mean and needn't be a level. Weight in a distant band can pull a mark far out, and the centre too.", "The shares of the highest filled and the lowest empty state are means over any states that are degenerate with them. Those within 0.3 eV can differ, since a flatter band nearby can outweigh that state.", "The d shell of Y is wide enough to take in part of the neighbours' states, so its weight in the filled states can be too high.", "The remaining notes are on the crystal's structure and ground state.", "r²SCAN puts Cu's and Ag's filled d levels too high, so such a compound's gap is typically 0.6 to 1.1 eV too narrow, and can close."], "caution": "Some of these results are doubtful; see the notes after them.", "values": {"filled_shells": {"Y 4d": {"electrons_per_atom": 2.1, "centre_eV": null, "lower_mark_eV": null, "upper_mark_eV": -1.4}, "Cu 3d": {"electrons_per_atom": 9.8, "centre_eV": -2.52, "lower_mark_eV": -4.2, "upper_mark_eV": -1.4}, "S 3p": {"electrons_per_atom": 4.9, "centre_eV": -4.71, "lower_mark_eV": -6.7, "upper_mark_eV": -1.1}}, "shares_within_0.3_eV_of_the_valence_band_top_percent": {"Cu 3d": 49, "S 3p": 45, "Y 4d": 2, "the rest": 4}, "shares_within_0.3_eV_of_the_conduction_band_bottom_percent": {"S 3p": 10, "Cu 3d": 6, "Y 4d": 1, "the rest": 83}, "shares_of_the_highest_filled_state_percent": {"S 3p": 50, "Cu 3d": 49, "the rest": 1}, "shares_of_the_lowest_empty_state_percent": {"Cu 3d": 4, "Y 4d": 1, "the rest": 94}}, "structure": {"cell": {"a": 3.81, "b": 6.932, "c": 12.438}, "sites": [["Y", "2a", 0, 0, 0], ["Cu", "2d", 0.5, 0, 0.5], ["Cu", "8l", 0, 0.2966, 0.3182], ["S", "4h", 0, 0.222, 0.5], ["S", "4i", 0, 0, 0.2241]], "relaxed_in": "r²SCAN", "starting_structure": "a calculated one from the Alexandria database"}, "ground_state": {"method": "r²SCAN", "program": "our DFT code", "energy_above_hull_meV_per_atom": 95, "magnetic_order": "none"}, "notes_on_the_results": {"notes": ["Part of Y 4d lies far down, among the s bands, which pull its lower mark down to −12.9 eV, and can pull its centre too, which comes out at −4.91 eV, so neither is given as a value.", "The rest of the states lies in shells that aren't named, such as most elements' outer s, or in no orbital, as between the atoms. At the conduction-band bottom it is so large that the named shells are a poor description. Most metals' empty p shells aren't projected on, so their neighbours' counts and shares take in part of that weight."]}, "run_times": {"this_property": ["Our DFT code, r²SCAN single point with density of states (10 atoms, 8×8×8 k-mesh, 15×15×15 k-mesh for the density of states): 33 s on 16 vCPUs (Intel Xeon)."]}}